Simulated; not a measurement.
{"formula": "Na6CdI8", "space_group": "Fm-3m", "property": "Bader charges", "method": {"name": "r²SCAN+rVV10, with Bader's analysis of the density", "program": "our DFT code", "known_error": "In our tests on over 100 crystals, our DFT code's and VASP's mean charges of an element differed by 0.01 e in the median, and by about 0.3 e at most, in perchlorates, where our DFT code's match a calculation with all the electrons."}, "notes": ["Sites are numbered by element in the order of the structure's list, and are given only where an element's atoms differ by 0.05 e or more.", "A Bader charge is not an oxidation state: in a salt it's usually smaller, and in an alloy it also counts how the atoms share the space.", "Our own script averages the atoms' charges, and gives any maximum of the density on a bond between two like atoms of a non-metal or metalloid to those atoms.", "The values leave out spin–orbit coupling.", "The remaining notes are on the crystal's structure and ground state.", "The gap of a halide in r²SCAN+rVV10 is typically 25 to 35% too narrow, by our tests.", "With spin–orbit coupling a gap in r²SCAN+rVV10 is usually too narrow, so it needn't be nearer the real one than the gap without."], "structure": {"cell": {"a": 12.705}, "sites": [["Na", "24d", 0, 0.25, 0.25], ["Cd", "4a", 0, 0, 0], ["I", "8c", 0.25, 0.25, 0.25], ["I", "24e", 0.2386, 0, 0]], "relaxed_in": "r²SCAN+rVV10", "starting_structure": "a calculated one, made by putting other elements into a structure from the Materials Project or the Crystallography Open Database and relaxing it with the learned potential PET-OMat"}, "values": {"mean_charges_e": {"Na": 0.87, "Cd": 0.92, "I": -0.76}, "charges_of_unlike_sites_e": {"I1": -0.86, "I2": -0.73}, "mean_basin_volumes_Å3": {"Na": 10.1, "Cd": 19.1, "I": 53.5}}, "ground_state": {"method": "r²SCAN+rVV10", "program": "our DFT code", "energy_above_hull_meV_per_atom": 7, "magnetic_order": "none"}, "run_times": {"this_property": ["Our DFT code, r²SCAN+rVV10 single point with Bader charges (15 atoms, 5×5×5 k-mesh): 38 s on 4 vCPUs (Intel Xeon)."]}}